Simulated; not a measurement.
{"formula": "Cs2Cu3FeF12", "space_group": "C2/m", "property": "relaxed structure and formation energy", "method": {"name": "r²SCAN+U (U = 2.5 eV on Fe)", "program": "dft", "known_error": "On oxides and halides with a U in our tests, it missed measured formation enthalpies by 0.03 eV per atom and volumes by 1% on average. Its competing phases and elements may have used any of our builds. Put on one zero, their energies agreed within 0.13 meV per atom in nine of ten, but about one magnetic run in fifty ended in another state."}, "notes": ["A learned potential took the relaxation's first steps, and DFT finished it. No distortion of lower symmetry was looked for, except any that an order of spins or orbitals brings, so the crystal may be unstable against one.", "The hull is built from a list of measured and predicted phases of these elements, in the same method. Most of those were relaxed by a learned potential and then loosely by DFT, which in a few left the potential's cell as it was.", "The energies of the metals with a U, and of O₂, F₂ and Cl₂, each have a shift that is fitted to measured formation enthalpies.", "In our tests on fluorides of Cr and Co, the method favoured the metal's higher valence by about 0.2 eV per metal atom, which bears on the energy above the hull.", "A label such as Cu1 counts that element's sites, in the structure's order.", "The formation energy is relative to bcc Cs, fcc Cu, Fe's fitted energy and F₂'s fitted energy.", "r²SCAN+U can choose the wrong magnetic order, or give one to a crystal that really has none."], "caution": "Some of these results are doubtful; see the notes after them.", "structure": {"cell": {"a": 12.278, "b": 7.284, "c": 7.438, "beta": 124.67}, "sites": [["Cs", "4i", 0.3818, 0, 0.6397], ["Cu", "2a", 0, 0, 0], ["Cu", "4e", 0.25, 0.25, 0], ["Fe", "2c", 0, 0, 0.5], ["F", "4i", 0.0834, 0, 0.3498], ["F", "4i", 0.3184, 0, 0.0573], ["F", "8j", 0.1216, 0.1941, 0.6889], ["F", "8j", 0.1246, 0.1898, 0.0626]], "relaxed_in": "r²SCAN+U (U = 2.5 eV on Fe)", "before_relaxation": {"source": "a calculated one from the Open Quantum Materials Database", "space_group": "R-3m", "cell": {"a": 6.974, "c": 18.279}, "sites": [["Cs", "6c", 0, 0, 0.3765], ["Cu", "9d", 0.5, 0, 0.5], ["Fe", "3a", 0, 0, 0], ["F", "18h", 0.1298, 0.8702, 0.9421], ["F", "18h", 0.1351, 0.8649, 0.1932]]}}, "values": {"formation_energy_eV_per_atom": -2.343, "energy_above_hull_meV_per_atom": 0, "band_gap_eV": 0.0, "states_at_fermi_level_per_eV_per_atom": 0.1, "unenhanced_sommerfeld_coefficient_mJ_per_K2_per_mol_of_atoms": 0.24, "density_g_per_cm3": 4.49, "volume_Å3_per_atom": 15.2, "magnetic_order": "ferrimagnetic", "kind_of_order_is_decided_in_this_method": true, "net_moment_μB_per_formula_unit": 3.0, "dimensions_of_bonding": 3, "is_polar": false, "nearest_neighbours_Å": {"Cu–F": 1.9, "Fe–F": 1.9, "Cs–F": 3.01}, "neighbours": {"Cs": "15 F at 3.01 to 3.70 Å [3 more F at 3.86 to 3.94 Å]", "Cu1": "6 F (4 at 1.91 and 2 at 2.19 Å) [CuF₆ octahedron, uneven bonds, angles 87 to 93°]", "Cu2": "6 F (2 at 1.90, 2 at 1.95 and 2 at 1.96 Å) [CuF₆ octahedron]", "Fe": "6 F (2 at 1.90 and 4 at 1.95 Å) [FeF₆ octahedron]", "F1": "1 Fe at 1.90 Å, 1 Cu at 2.19 Å (Fe–F–Cu 131°) and 3 Cs (1 at 3.01 and 2 at 3.66 Å)", "F2 and F4": "2 Cu at 1.90 to 1.95 Å (138 to 139° apart) and 1 Cs at 3.03 to 3.20 Å", "F3": "1 Fe at 1.95 Å, 1 Cu at 1.96 Å (Fe–F–Cu 140°) and 2 Cs at 3.29 and 3.54 Å"}, "shortest_distances_of_other_pairs_Å": {"Cu–Cu": 3.57, "Cu–Fe": 3.69}, "lowest_mixture_of_other_formulas": [{"formula": "CsCu2F6", "space_group": "I4_1/amd", "share_of_atoms": 0.5, "formation_energy_eV_per_atom": -2.154, "structure_is_from": "the Materials Project"}, {"formula": "CsCuFeF6", "space_group": "Imma", "share_of_atoms": 0.5, "formation_energy_eV_per_atom": -2.523, "structure_is_from": "the Materials Project"}], "energy_above_that_mixture_meV_per_atom": -4}, "notes_on_the_results": {"notes": ["The states at the Fermi level are averaged over about 0.1 eV. Its bands overlap so little that this average may be what gives it most of them, so they and the Sommerfeld coefficient are only rough.", "The crystal's relaxation began in space group R-3m with 18 atoms in the primitive cell, and didn't keep that symmetry.", "Through its 6 F, each Cu shares corners with 4 Cu (Cu–F–Cu 138 to 139°) and 2 Fe. Through its 6 F, Fe shares corners with 6 Cu. That count leaves out Cs.", "No other structure of this formula was found to lie lower.", "Occupations of the d shells' natural orbitals, out of 1 for each spin, with U = 2.5 eV on Fe: Fe, majority 0.99 × 4, 0.98 and minority 0.22, 0.19, 0.09 × 2, 0.07.", "The electrons with a U may settle in several states, and this is the lowest that a search found in this cell.", "Any gap is under 0.05 eV, as the valence and conduction bands touch or nearly do. They are at most 0.01 eV apart.", "The crystal comes out as a metal with its U, which suits insulators: a U favours moments, and an order of charges or orbitals that would open a gap can be missed."]}, "run_times": {"relaxation_and_ground_state": ["The learned potential PET-OMat, first guess at the structure, which DFT may not use (18 atoms): 13 s on 4 vCPUs (Intel Xeon).", "r²SCAN+U single point, 9 runs (18 atoms, spin-polarised): from 12 s (24 k-points, light settings) to 35 s (36 k-points) on 4 vCPUs (Intel Xeon), summing to 3.7 min.", "r²SCAN+U single point, 37 runs (spin-polarised): from 12 s (18 atoms, 100 k-points, light settings) to 84 s (18 atoms, 7×7×7 k-mesh) on 16 vCPUs (Intel Xeon), summing to 20 min.", "r²SCAN+U search for the lowest filling of the orbitals, 3 runs (18 atoms, 2×2×2 k-mesh, spin-polarised, light settings): 19 to 47 s each on 4 vCPUs (Intel Xeon), summing to 1.8 min.", "r²SCAN+U relaxation, 9 runs (spin-polarised): from 25 s (18 atoms, 5×5×5 k-mesh, 6 steps) to 3.0 min (36 atoms, 72 k-points, 10 steps) on 16 vCPUs (Intel Xeon), summing to 12 min.", "r²SCAN+U single point, 2 runs (18 atoms): 44 s (100 k-points, light settings) and 70 s (50 k-points, spin-polarised) on 4 vCPUs (Intel Xeon).", "r²SCAN+U single point (18 atoms, 5×5×5 k-mesh, light settings): 74 s on 16 vCPUs (Intel Xeon).", "r²SCAN+U single point with band energies, 3 runs (18 atoms, 7×7×7 k-mesh, spin-polarised): from 38 s (bands at 44 k-points) to 99 s (bands at 243 k-points) on 16 vCPUs, summing to 2.9 min.", "Together these used 10 vCPU-hours."]}}